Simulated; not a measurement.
{"material": "amorphous SiO₂/largely crystalline HfO₂ with an oxide layer of 75% Ac and 25% Ce", "family": "dipole layers between amorphous silica and largely crystalline hafnia", "design": {"dopant": "Ac", "codopant": "Ce", "share": 25}, "added_cations_1e14_per_cm2": {"Ac": 5.44, "Ce": 1.81}, "method": "Learned potentials made this structure. NEP89 quenched the two films, and PET-MAD relaxed them, and then, with every mass set to 25 u, melted the middle of the stack at 5000 K, held it at 3200 K for 4.5 ps, cooled it to 1400 K in 9 ps and then to 100 K, and relaxed it. r²SCAN at 500 eV (PAW, Γ point, dipole correction) then relaxed it for up to 12 steps, towards 0.12 eV/Å. Atoms tagged 0 stayed where the potentials put them, and those tagged 2 moved as one body. The undoped stacks' and crystalline oxides' values were calculated beforehand in the DFT code, with the same PAW files. A threshold shift is the vacuum step of a blank, which is the same stack with a layer of HfO₂, less this stack's.", "check_against_measurements": "This method missed its check: for six elements, differences between mean shifts were 0.32 V off, where 0.25 was allowed and predicting no change gives 0.44. That supports a large change's direction, and not its size. The other quantities are unchecked. No measured shift was compared for Ac. No measured shift was compared for Ce.", "limits": "There is no silicon channel, gate metal or fixed charge, and the layer was put at the interface by hand. The potentials have no explicit long-range electrostatics. PET-MAD's energies favour large dipoles more than r²SCAN's do, so it probably exaggerates differences between layers. The slab's free faces can set its gap. The melt's height is fixed by an assumed volume for each oxide, which the added thickness mostly repeats.", "note": "This is one small glass. Its step scatters from glass to glass by 0.6 to 1.2 V, depending on the layer, so only the mean of many is a prediction. A state's shares are as the DFT code divides it among the atoms, and another division would give other shares.", "zero_of_the_shifts": "The blank only adds HfO₂ to HfO₂, which should shift nothing, yet its vacuum step lies 0.26 ± 0.05 V from that of the stack with no layer, for an unknown cause. So the zero of these shifts is unsure by about that much, and those from the blank were mostly more negative than the measured ones.", "threshold_shift_of_all_cells_V": {"mean": -0.518, "standard_error": 0.067, "cells": 126, "mean_from_the_stack_with_no_layer": -0.249}, "r2SCAN": {"vacuum_step_hafnia_less_silica_eV": -1.06, "slab_gap_eV": 1.497, "highest_filled_state_shares": {"O": 0.94, "Si": 0.0, "Hf": 0.03, "Ac": 0.01, "Ce": 0.02}, "lowest_empty_state_shares": {"O": 0.04, "Si": 0.0, "Hf": 0.0, "Ac": 0.0, "Ce": 0.95}, "threshold_shift_V": -0.63, "largest_force_left_eV_per_angstrom": 0.099, "dopants": {"Ac": {"effective_coordination_number": 5.52, "oxygen_bond_angstrom": 2.537, "share_of_its_oxygens_on_Si": 0.63, "share_of_its_oxygens_on_Hf": 0.43}, "Ce": {"effective_coordination_number": 4.48, "oxygen_bond_angstrom": 2.196, "share_of_its_oxygens_on_Si": 0.6, "share_of_its_oxygens_on_Hf": 0.4}}, "Si_O_Si_bridges": 37, "oxygens_on_one_Si": 22, "O_O_bonds": 0}, "structure_from_the_learned_potentials": {"cell_angstrom": [10.5, 10.5, 30.0], "elements": "O O O O O O O O O Si O O Si Si O Si Si Si O O O O O O O Si O O O O O Si O O O O O O O O O O Si Si Si O Si O O O Si O O O Si Si O O Si Si Si O Si O Si Si O O Si O Si Si O Hf O O O O O O O Hf Hf O O O Hf Hf O Hf O O O Hf Hf O Hf O O O Hf O O O O O O Hf O O O O Hf O O Hf O Hf Hf O O O O Hf O Hf O O O O O Hf O Hf Hf O Hf Hf O Hf O Hf O O O Ac O O Ac O O O Ce Ac O O Ac Ac Ce O O O O Ac O", "tags": "100100010010101110101101110110001101111000110010000000101110111110110000222121121221112121122211111112121211212221111122122112111222221221222122111111111111111111111", "positions_angstrom": [[4.264, 3.027, 9.13], [7.977, 2.748, 6.901], [0.426, 9.484, 7.484], [0.046, 4.362, 17.062], [2.584, 2.646, 5.774], [4.185, 0.449, 6.235], [9.515, 9.741, 5.297], [1.601, 5.736, 9.879], [2.039, 4.202, 7.8], [7.746, 1.691, 8.097], [4.019, 0.533, 9.686], [6.371, 1.012, 7.64], [3.081, 1.814, 9.275], [0.568, 9.525, 5.857], [0.651, 9.333, 16.203], [5.087, 4.434, 9.394], [6.541, 4.836, 14.802], [9.56, 9.828, 8.271], [6.483, 10.395, 10.294], [1.297, 8.131, 5.36], [8.533, 6.416, 10.011], [4.462, 8.712, 10.576], [8.597, 4.931, 5.66], [0.056, 7.408, 11.302], [7.589, 2.176, 9.625], [2.471, 5.778, 19.816], [0.085, 3.268, 6.272], [2.525, 7.327, 11.88], [5.309, 4.703, 11.04], [8.351, 9.051, 7.516], [9.152, 0.88, 8.101], [5.559, 10.349, 6.893], [5.568, 3.439, 18.952], [7.834, 4.241, 11.966], [2.138, 6.81, 7.535], [8.838, 10.292, 14.37], [9.509, 9.133, 9.773], [8.107, 0.988, 12.082], [5.677, 8.168, 16.453], [9.245, 4.48, 8.244], [2.243, 1.184, 7.926], [7.773, 6.522, 7.611], [3.495, 0.301, 14.539], [4.885, 8.444, 15.1], [9.147, 3.828, 6.735], [1.614, 5.299, 5.477], [1.341, 6.376, 11.323], [8.038, 7.598, 5.274], [1.598, 0.23, 5.524], [6.657, 4.666, 8.87], [1.607, 3.85, 6.282], [4.051, 5.562, 8.794], [10.165, 6.702, 6.64], [6.602, 9.758, 5.753], [7.102, 1.281, 10.896], [1.216, 6.734, 6.2], [1.362, 5.749, 21.01], [8.134, 4.417, 15.059], [5.098, 9.837, 9.652], [2.69, 1.112, 6.357], [6.299, 3.778, 12.044], [4.818, 1.137, 14.95], [9.056, 7.809, 10.748], [7.378, 1.962, 15.75], [1.572, 4.958, 17.016], [8.066, 5.465, 8.791], [5.962, 2.228, 11.637], [7.984, 8.059, 11.914], [8.619, 6.443, 6.238], [5.19, 9.317, 8.125], [2.451, 5.576, 8.548], [8.099, 9.102, 5.904], [5.494, 3.943, 22.909], [4.024, 7.443, 24.296], [2.728, 2.196, 24.671], [4.834, 8.246, 19.049], [5.17, 9.193, 24.722], [8.226, 0.148, 19.229], [3.544, 9.389, 15.538], [8.023, 3.944, 22.719], [6.408, 6.106, 20.986], [6.61, 5.693, 23.199], [1.359, 2.196, 23.196], [8.033, 9.479, 16.786], [8.348, 3.102, 18.206], [2.616, 4.096, 16.216], [1.361, 9.195, 23.194], [9.627, 10.087, 17.785], [10.422, 2.193, 24.723], [2.144, 0.606, 20.189], [5.86, 0.707, 18.188], [2.729, 9.198, 24.668], [2.727, 5.699, 24.67], [4.024, 0.443, 24.299], [7.052, 1.942, 19.275], [10.02, 1.199, 16.654], [4.67, 3.467, 20.681], [9.982, 6.356, 14.249], [2.176, 1.104, 14.96], [3.944, 5.501, 20.39], [6.355, 9.223, 18.046], [2.774, 7.445, 22.711], [1.534, 9.335, 21.107], [5.168, 5.692, 24.721], [7.6, 7.825, 18.705], [7.978, 5.696, 24.675], [8.647, 2.244, 20.662], [9.054, 2.995, 16.306], [0.244, 3.945, 22.909], [6.134, 2.203, 21.111], [0.245, 7.445, 22.908], [10.422, 9.195, 24.722], [9.274, 7.444, 24.301], [0.277, 0.56, 19.288], [0.846, 9.658, 13.386], [4.876, 7.453, 20.775], [3.581, 10.262, 13.031], [0.222, 0.55, 14.75], [4.022, 3.942, 24.299], [8.024, 0.444, 22.717], [6.371, 8.845, 21.094], [7.98, 2.196, 24.676], [8.025, 7.443, 22.717], [1.995, 8.577, 17.576], [9.496, 6.277, 20.254], [6.611, 2.195, 23.201], [0.846, 1.983, 21.129], [2.655, 10.171, 18.486], [10.046, 2.551, 14.401], [2.773, 0.445, 22.713], [5.496, 0.445, 22.909], [9.276, 0.443, 24.3], [0.245, 0.444, 22.905], [1.359, 5.696, 23.195], [0.462, 7.715, 20.438], [5.17, 2.194, 24.726], [6.612, 9.194, 23.199], [9.56, 0.551, 20.931], [5.498, 7.444, 22.908], [9.274, 3.944, 24.303], [7.979, 9.197, 24.674], [7.922, 7.492, 20.553], [2.771, 3.945, 22.715], [10.421, 5.695, 24.724], [1.054, 5.208, 12.391], [2.091, 9.976, 11.306], [2.343, 7.323, 19.357], [5.69, 4.574, 16.098], [1.647, 7.467, 14.24], [6.009, 9.107, 14.076], [4.145, 7.289, 14.25], [3.353, 2.199, 20.082], [9.658, 4.491, 13.268], [5.466, 7.312, 12.165], [6.69, 6.303, 14.129], [5.843, 3.894, 13.599], [4.484, 2.738, 16.804], [8.277, 7.994, 14.824], [7.019, 0.885, 14.06], [2.03, 1.808, 10.46], [1.74, 6.589, 16.699], [0.23, 8.45, 18.554], [9.404, 8.936, 20.942], [10.078, 3.918, 19.888], [1.969, 4.759, 18.678]]}, "structure_after_r2SCAN": {"cell_angstrom": [10.5, 10.5, 30.0], "elements": "O O O O O O O O O Si O O Si Si O Si Si Si O O O O O O O Si O O O O O Si O O O O O O O O O O Si Si Si O Si O O O Si O O O Si Si O O Si Si Si O Si O Si Si O O Si O Si Si O Hf O O O O O O O Hf Hf O O O Hf Hf O Hf O O O Hf Hf O Hf O O O Hf O O O O O O Hf O O O O Hf O O Hf O Hf Hf O O O O Hf O Hf O O O O O Hf O Hf Hf O Hf Hf O Hf O Hf O O O Ac O O Ac O O O Ce Ac O O Ac Ac Ce O O O O Ac O", "tags": "100100010010101110101101110110001101111000110010000000101110111110110000222121121221112121122211111112121211212221111122122112111222221221222122111111111111111111111", "positions_angstrom": [[4.266, 3.03, 9.107], [7.977, 2.748, 6.901], [0.426, 9.484, 7.484], [-0.1, 4.395, 17.125], [2.584, 2.646, 5.774], [4.185, 0.449, 6.235], [9.515, 9.741, 5.297], [1.615, 5.737, 9.886], [2.039, 4.202, 7.8], [7.746, 1.691, 8.097], [3.994, 0.546, 9.676], [6.371, 1.012, 7.64], [3.07, 1.831, 9.277], [0.568, 9.525, 5.857], [0.554, 9.359, 16.302], [5.083, 4.432, 9.396], [6.503, 4.819, 14.787], [9.56, 9.828, 8.271], [6.435, 10.38, 10.304], [1.297, 8.131, 5.36], [8.539, 6.418, 10.004], [4.374, 8.713, 10.556], [8.597, 4.931, 5.66], [0.066, 7.416, 11.275], [7.588, 2.151, 9.632], [2.326, 5.764, 19.933], [0.085, 3.268, 6.272], [2.504, 7.282, 11.932], [5.308, 4.699, 11.042], [8.351, 9.051, 7.516], [9.152, 0.88, 8.101], [5.559, 10.349, 6.893], [5.466, 3.402, 19.035], [7.823, 4.175, 11.977], [2.138, 6.81, 7.535], [8.759, 10.323, 14.472], [9.508, 9.133, 9.768], [8.054, 0.986, 12.104], [5.616, 8.144, 16.501], [9.245, 4.48, 8.244], [2.243, 1.184, 7.926], [7.773, 6.522, 7.611], [3.437, 0.275, 14.571], [4.834, 8.411, 15.139], [9.147, 3.828, 6.735], [1.614, 5.299, 5.477], [1.325, 6.355, 11.339], [8.038, 7.598, 5.274], [1.598, 0.23, 5.524], [6.657, 4.666, 8.87], [1.607, 3.85, 6.282], [4.051, 5.562, 8.794], [10.165, 6.702, 6.64], [6.602, 9.758, 5.753], [7.066, 1.263, 10.897], [1.216, 6.734, 6.2], [1.22, 5.732, 21.127], [8.091, 4.387, 15.061], [5.043, 9.833, 9.656], [2.69, 1.112, 6.357], [6.276, 3.747, 12.04], [4.781, 1.094, 14.956], [9.056, 7.811, 10.752], [7.273, 1.982, 15.78], [1.438, 4.963, 17.11], [8.066, 5.465, 8.791], [5.907, 2.218, 11.595], [7.991, 8.068, 11.912], [8.619, 6.443, 6.238], [5.19, 9.317, 8.125], [2.451, 5.576, 8.548], [8.099, 9.102, 5.904], [5.335, 3.929, 23.022], [3.865, 7.43, 24.409], [2.57, 2.182, 24.784], [4.749, 8.185, 19.131], [5.012, 9.179, 24.835], [8.13, 0.116, 19.332], [3.489, 9.357, 15.551], [7.865, 3.931, 22.832], [6.258, 6.096, 21.096], [6.452, 5.679, 23.313], [1.201, 2.182, 23.309], [7.949, 9.461, 16.874], [8.233, 3.034, 18.272], [2.473, 4.069, 16.334], [1.202, 9.181, 23.307], [9.527, 10.106, 17.865], [10.263, 2.179, 24.836], [2.013, 0.594, 20.277], [5.779, 0.675, 18.255], [2.57, 9.184, 24.782], [2.569, 5.685, 24.783], [3.865, 0.429, 24.412], [6.938, 1.904, 19.372], [9.919, 1.213, 16.729], [4.562, 3.448, 20.742], [9.964, 6.303, 14.286], [2.146, 1.094, 15.061], [3.799, 5.469, 20.495], [6.264, 9.19, 18.1], [2.615, 7.431, 22.825], [1.366, 9.346, 21.223], [5.01, 5.678, 24.835], [7.484, 7.808, 18.814], [7.82, 5.682, 24.788], [8.516, 2.212, 20.768], [8.95, 2.986, 16.387], [0.085, 3.932, 23.023], [5.997, 2.174, 21.218], [0.086, 7.432, 23.022], [10.264, 9.181, 24.835], [9.116, 7.431, 24.415], [0.16, 0.582, 19.371], [0.774, 9.694, 13.455], [4.729, 7.432, 20.861], [3.503, 10.243, 13.063], [0.19, 0.549, 14.846], [3.864, 3.928, 24.413], [7.865, 0.431, 22.83], [6.214, 8.834, 21.219], [7.821, 2.183, 24.79], [7.867, 7.43, 22.83], [1.85, 8.544, 17.684], [9.357, 6.286, 20.374], [6.452, 2.181, 23.315], [0.715, 1.956, 21.244], [2.54, 10.11, 18.614], [9.998, 2.544, 14.471], [2.615, 0.431, 22.826], [5.337, 0.431, 23.022], [9.118, 0.429, 24.413], [0.086, 0.431, 23.018], [1.2, 5.682, 23.309], [0.316, 7.707, 20.54], [5.012, 2.18, 24.839], [6.453, 9.18, 23.312], [9.442, 0.532, 21.024], [5.339, 7.43, 23.021], [9.115, 3.93, 24.416], [7.821, 9.183, 24.787], [7.777, 7.491, 20.659], [2.612, 3.931, 22.828], [10.262, 5.681, 24.837], [0.972, 5.165, 12.364], [2.019, 9.998, 11.313], [2.222, 7.318, 19.492], [5.653, 4.62, 16.094], [1.645, 7.497, 14.281], [5.963, 9.092, 14.129], [4.12, 7.235, 14.305], [3.225, 2.186, 20.19], [9.63, 4.467, 13.323], [5.419, 7.327, 12.179], [6.688, 6.27, 14.091], [5.822, 3.854, 13.596], [4.442, 2.753, 16.788], [8.23, 7.967, 14.907], [6.962, 0.858, 14.099], [2.018, 1.86, 10.454], [1.632, 6.588, 16.799], [0.095, 8.444, 18.657], [9.261, 8.918, 21.062], [9.941, 3.908, 19.963], [1.794, 4.775, 18.782]]}, "run_times": ["melt and quench of 2 cells with the learned potential PET-MAD, 64 runs (165 atoms): 2,107 to 7,137 s each on 4 vCPUs (AMD EPYC, Intel Xeon).", "r²SCAN relaxation, 128 runs (165 atoms): 450 to 18,720 s each on 16 vCPUs (AMD EPYC, Intel Xeon).", "HSE06 single point, 4 runs (165 atoms): 809 to 3,202 s each on 16 vCPUs (AMD EPYC, Intel Xeon)."]}